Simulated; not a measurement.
{"formula": "BaYAuSi3", "space_group": "Fmmm", "property": "orbital make-up of the electronic states", "method": {"name": "r²SCAN, with Löwdin's projections of the states", "program": "our DFT code", "known_error": "In our tests on 61 crystals, our DFT code and VASP agreed within 0.05 eV on a centre and 1 point on a share nine times in ten, but another choice of orbitals often changes a share by 10 to 60% of itself, and typically moves a centre by 0.1 eV, or by 0.3 for an early metal's d and 0.7 for a metal's p."}, "notes": ["Our DFT code projects the states on free atoms' orbitals, made orthogonal by Löwdin's method, and our own script averages over energy, so counts and shares are approximate.", "A shell's centre is the mean energy of the middle 80% of its filled states, over all its element's atoms, and its marks are the means around their 10% and 90% points. Its count includes its share of the bonds, so a formally empty shell has one too.", "Energies are from the Fermi level, and states are counted down to −12 eV, or −17 for Ba 5p, Y 4d and Si 3p. A shell may have gaps between its marks, so its centre is a mean and needn't be a level. Weight in a distant band can pull a mark far out, and the centre too.", "Densities of states are of both spins, and are converged to about 5%, except beside narrow peaks and in dips. Those at the Fermi level are averaged over about 0.1 eV, so beside a steep edge they take in its tail.", "The rest of the states lies in shells that aren't named, such as most elements' outer s, or in no orbital, as between the atoms. Most metals' empty p shells aren't projected on, so their neighbours' counts and shares take in part of that weight.", "The empty d shell of Ba is projected on for the shares, and not for the counts.", "The d shells of Ba and Y are wide enough to take in part of the neighbours' states, so their weight in the filled states and at the Fermi level can be too high.", "These states are calculated without spin–orbit coupling, which would split Au 5d and Ba 5p."], "values": {"filled_shells": {"Ba 5p": {"electrons_per_atom": 6.0, "centre_eV": -13.42, "lower_mark_eV": -13.7, "upper_mark_eV": -11.5}, "Y 4d": {"electrons_per_atom": 2.1, "centre_eV": -2.32, "lower_mark_eV": -7.9, "upper_mark_eV": -0.2}, "Au 5d": {"electrons_per_atom": 9.6, "centre_eV": -5.54, "lower_mark_eV": -6.7, "upper_mark_eV": -4.2}, "Si 3p": {"electrons_per_atom": 3.2, "centre_eV": -3.56, "lower_mark_eV": -8.0, "upper_mark_eV": -1.1}}, "states_at_the_fermi_level_per_eV_per_atom": 0.48, "mean_states_per_eV_per_atom_in_ranges_from_the_fermi_level": {"−1.5 to 0 eV": 0.39, "−0.3 to 0 eV": 0.44, "0 to 0.3 eV": 0.4, "0 to 1.5 eV": 0.41}, "shares_at_the_fermi_level_percent": {"Y 4d": 35, "Ba 5d": 26, "Si 3p": 21, "Au 5d": 2, "the rest": 16}, "states_at_the_fermi_level_per_eV_per_atom_of_its_element": {"Ba 5d": 0.75, "Y 4d": 1.01, "Au 5d": 0.067, "Si 3p": 0.2}}, "structure": {"cell": {"a": 8.334, "b": 9.003, "c": 14.664}, "sites": [["Ba", "8f", 0.25, 0.25, 0.25], ["Y", "8h", 0, 0.2363, 0], ["Au", "8i", 0, 0, 0.3413], ["Si", "8i", 0, 0, 0.1579], ["Si", "16n", 0.2456, 0, 0.0784]], "relaxed_in": "r²SCAN", "starting_structure": "a calculated one from the Open Quantum Materials Database"}, "ground_state": {"method": "r²SCAN", "program": "our DFT code", "energy_above_hull_meV_per_atom": 91, "magnetic_order": "none"}, "notes_on_the_results": {"notes": ["Within 1.5 eV of the Fermi level the density of states, per eV and atom and averaged over about 0.1 eV, is highest (0.73) at −1.25 eV. It stays above half of that from −1.53 to −0.93 eV, which reaches beyond those 1.5 eV. Within 1.5 eV of the Fermi level it is lowest (0.15) at −0.65 eV."]}, "run_times": {"this_property": ["Our DFT code, r²SCAN single point with density of states, 2 runs (12 atoms, 7×7×7 k-mesh, 12×12×12 k-mesh for the density of states): 22 to 53 s each on 16 vCPUs.", "Of these, the runs added for the analysis of the shells (methods run: r²SCAN) used 14 vCPU-minutes.", "Of these, the runs added for the analysis of the Fermi level (methods run: r²SCAN) used 5.9 vCPU-minutes.", "A calculation may also rest on runs that weren't added for it."]}}